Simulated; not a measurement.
{"formula": "UMn5P3", "space_group": "Pnma", "property": "magnetic ground state among collinear orders", "method": {"name": "r²SCAN", "program": "dft", "known_error": "On compounds of Ce, Yb and the actinides in our tests, it told rightly whether a magnet has a net moment or is an antiferromagnet in 29 of 41, and gave moments to 30 of 43 that have no magnetic order. Its competing phases and elements may have used any of our builds. Put on one zero, their energies agreed within 0.13 meV per atom in nine of ten, but about one magnetic run in fifty ended in another state."}, "notes": ["The moments are spins alone, and a site's is that within a sphere whose radius is about 0.4 of its atom's shortest bond.", "A label such as Mn1 counts that element's sites, in the structure's order.", "The values with spin–orbit coupling rest on a further run, with no atom moved and the spins started along c. All the others leave it out. A small change in an actinide's spin doesn't show that the coupling matters little.", "A partly filled 5f shell has several states in r²SCAN, and a calculation can end in one that is up to 0.1 eV per atom above the lowest, with another gap and another ranking of the magnetic orders. In our tests, r²SCAN's volumes for metals with moments on uranium ran from 4% too small to 7% too large.", "The moments on uranium are the spins alone, without the orbital moment, which opposes the spin and is usually as large or larger. The real moments on uranium, and their order, may be quite different, and in many such metals they vanish.", "Plain r²SCAN's moments in the antiferromagnetic metals that we tested were about right where the measured ones are large, but 1 to 2 μB too high where those are about 2 μB or less. Plain r²SCAN also gives moments, small or large, to many metals that have no magnetic order.", "DFT can miss strong correlation in the 5f bands of uranium, so the real states at the Fermi level may be quite different.", "r²SCAN's large moments on Mn made several metals' volumes over 5% too large in our tests."], "caution": "Some of these results are doubtful; see the notes after them.", "structure": {"cell": {"a": 12.541, "b": 3.645, "c": 11.047}, "sites": [["U", "4c", 0.2101, 0.25, 0.0851], ["Mn", "4c", 0.1803, 0.25, 0.7862], ["Mn", "4c", 0.1921, 0.25, 0.3834], ["Mn", "4c", 0.4368, 0.25, 0.9641], ["Mn", "4c", 0.4829, 0.25, 0.2078], ["Mn", "4c", 0.4884, 0.25, 0.5916], ["P", "4c", 0.1165, 0.25, 0.5841], ["P", "4c", 0.3712, 0.25, 0.7644], ["P", "4c", 0.382, 0.25, 0.4073]], "relaxed_in": "r²SCAN", "starting_structure": "a calculated one from the Materials Project"}, "values": {"magnetic_order": "antiferromagnetic", "kind_of_order_is_decided_in_this_method": true, "net_moment_μB_per_formula_unit": 0.0, "site_moments_μB": {"U": [2.12, -2.12, 2.03, -2.03], "Mn1": [3.05, -3.05, 2.85, -2.85], "Mn2": [2.78, -2.78, 2.18, -2.18], "Mn3": [2.28, -2.28, 1.89, -1.89], "Mn4": [3.61, -3.61, 3.56, -3.56], "Mn5": [3.12, -3.12, 3.05, -3.05], "P1": [0.05, -0.05, 0.0], "P2": [0.03, -0.03], "P3": [0.05, -0.05, 0.01, -0.01]}, "with_spin_orbit": {"sizes_of_spin_moments_μB": {"U": {"from": 1.79, "to": 1.94}, "Mn": {"from": 1.88, "to": 3.61}}}, "without_it_on_the_same_k_points": {"sizes_of_spin_moments_μB": {"U": 2.08, "Mn": {"from": 1.89, "to": 3.61}}}, "list_of_orders": [{"order": "spins opposed in all of the Mn3–Mn3 pairs at 2.61 Å, none of the Mn2–Mn3 pairs at 2.61 Å, none of the Mn1–Mn2 pairs at 2.66 Å, all of the Mn1–Mn5 pairs at 2.73 Å and all of the Mn1–Mn4 pairs at 2.88 Å", "energy_meV_per_magnetic_atom": -139}, {"order": "the ground state's order (spins opposed in none of the Mn3–Mn3 pairs at 2.61 Å, none of the Mn2–Mn3 pairs at 2.61 Å, half of the Mn1–Mn2 pairs at 2.66 Å, none of the Mn1–Mn5 pairs at 2.73 Å and none of the Mn1–Mn4 pairs at 2.88 Å)", "energy_meV_per_magnetic_atom": -133}, {"order": "spins opposed in none of the Mn3–Mn3 pairs at 2.61 Å, all of the Mn2–Mn3 pairs at 2.61 Å, all of the Mn1–Mn2 pairs at 2.66 Å, all of the Mn1–Mn5 pairs at 2.73 Å and none of the Mn1–Mn4 pairs at 2.88 Å", "energy_meV_per_magnetic_atom": -118}, {"order": "Mn opposed to U", "energy_meV_per_magnetic_atom": -46}, {"order": "parallel spins", "energy_meV_per_magnetic_atom": 0}]}, "ground_state": {"method": "r²SCAN", "program": "dft", "energy_above_hull_meV_per_atom": 0}, "notes_on_the_results": {"notes": ["By their coarse meshes of k-points, the list's energies can be several meV off.", "Spins are parallel out to 2.59 Å, and opposed in half of the Mn1–Mn2 pairs at 2.65 Å and in all of the Mn5–Mn5 pairs at 2.74 Å.", "This is the lowest state found from 113 collinear starts. The list's distances and energies, per U or Mn atom, are from rougher runs with fewer k-points, on one structure from earlier in the search, far from the final one. With the two compared states relaxed and with the full k-points, this state lies 46 meV per U or Mn atom below the state that parallel spins led to. The order that is lowest in the list ends 6.6 meV per U or Mn atom above this one. Some spins of a parallel start turned over by themselves, so there is no relaxed parallel state to compare with. The list leaves out further states, from −116 up.", "In its magnetic order, a distortion shifts atoms by up to 0.07 Å, which is averaged out in the structure that is given."]}}